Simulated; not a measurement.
{"formula": "ZrS2", "space_group": "P-3m1", "property": "the band gap as a Kohn–Sham gap plus an explicit derivative discontinuity", "method": {"name": "the GLLB-SC potential, starting from the crystal as relaxed in r²SCAN+rVV10", "program": "GPAW 26.7.0", "run_in": "GLLB-SC", "in_general": "Kuisma and colleagues' potential (2010) models exact exchange, and jumps when an electron is added. It runs self-consistently on the ground state's structure, in any antiferromagnetic order, without spin–orbit coupling. Against measured gaps (Tran and Blaha's list, 2017), at measured cells, ours err by 0.35 eV without bias for 29 common s–p semiconductors. They average 0.8 eV too high for 19 wide-gap insulators, and 0.9 too low for four copper(I) compounds. GPAW gives the levels and the discontinuity, and our own scripts find the band edges. Any check in JDFTx uses pseudopotentials from an atomic solver of our own, since it can't read GPAW's files."}, "values": {"band_gap_in_GLLB-SC_in_eV": 1.98, "excess_of_the_least_direct_gap_over_the_band_gap_in_GLLB-SC_in_eV": 0.73}, "structure": {"cell": {"a": 3.674, "c": 5.86}, "sites": [["Zr", "1a", 0, 0, 0], ["S", "2d", "1/3", "2/3", 0.2462]], "relaxed_in": "r²SCAN+rVV10", "starting_structure": "a calculated one from the Materials Project"}, "notes_on_the_results": {"notes": ["Band gap in GLLB-SC, by GPAW, on the structure that r²SCAN+rVV10 gave: 1.98 eV, indirect, from a point near k = (0.06, 0.03, 0) to L. The least direct gap is 2.70 eV, at Γ. Here k is in the reciprocal axes of the conventional cell.", "The Kohn–Sham levels lie 1.42 eV apart, and the derivative discontinuity raises the empty ones by 0.56 eV.", "Band gap in r²SCAN+rVV10 itself, by our DFT code in the ground state: 1.16 eV, indirect, from a point near k = (0.06, 0.03, 0) to L."]}, "run_times": {"this_calculation": ["GPAW, GLLB-SC ground state and band-edge search (3 atoms, 144 k-points): 30 s on 16 vCPUs (Intel Xeon)."]}}